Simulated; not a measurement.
{"material": "amorphous SiO₂/largely crystalline HfO₂ with an oxide layer of P, at 3.6×10¹⁴ cations/cm²", "family": "thinner and thicker dipole layers between amorphous silica and largely crystalline hafnia", "design": {"dopant": "P", "codopant": null, "share": 50, "cations": 4}, "added_cations_1e14_per_cm2": {"P": 3.63}, "method": "Learned potentials made this structure. NEP89 quenched the two films, and PET-MAD relaxed them, and then, with every mass set to 25 u, melted the middle of the stack at 5000 K, held it at 3200 K for 4.5 ps, cooled it to 1400 K in 9 ps and then to 100 K, and relaxed it. r²SCAN at 500 eV (PAW, Γ point, dipole correction) then relaxed it for up to 12 steps, towards 0.12 eV/Å. Atoms tagged 0 stayed where the potentials put them, and those tagged 2 moved as one body. The undoped stacks' and crystalline oxides' values were calculated beforehand in the DFT code, with the same PAW files. A threshold shift is the vacuum step of a blank, which is the same stack with a layer of HfO₂, less this stack's. In trials with P alone, at eight cations a cell, no chain of bonds joined the silica to the hafnia in 3 of 16 cells. The shift of such a cell is that of two separate faces with the oxide between them, and not of a bonded gate stack. The blank's layer has as many cations as this one. What HSE06 adds to the blank is taken from a blank with eight. No cell was tested for whether bonds still join the silica to the hafnia.", "check_against_measurements": "At this dose the method failed its check. With La, Al and Y, mean shifts from the blank were 0.165 V off, where predicting no shift gives 0.166, though the three came out in the measured order. From the stack with no layer, which wasn't the check's zero, they were 0.05 V off. The measured values were interpolated or scaled from other doses, and the other elements and quantities are unchecked at this one. No measured shift was compared for P.", "limits": "There is no silicon channel, gate metal or fixed charge, and the layer was put at the interface by hand. The potentials have no explicit long-range electrostatics. PET-MAD's energies favour large dipoles more than r²SCAN's do, so it probably exaggerates differences between layers. The slab's free faces can set its gap. The melt's height is fixed by an assumed volume for each oxide, which the added thickness mostly repeats.", "note": "This is one small glass. Its step scatters from glass to glass by 0.6 to 1.2 V, depending on the layer, so only the mean of many is a prediction. A state's shares are as the DFT code divides it among the atoms, and another division would give other shares.", "zero_of_the_shifts": "The blank only adds HfO₂ to HfO₂, which should shift nothing, yet its vacuum step lies 0.21 ± 0.05 V from that of the stack with no layer, for an unknown cause. So the zero of these shifts is unsure by about that much, and those from the blank were mostly more negative than the measured ones.", "threshold_shift_of_all_cells_V": {"mean": -0.43, "standard_error": 0.091, "cells": 123, "mean_from_the_stack_with_no_layer": -0.207}, "r2SCAN": {"vacuum_step_hafnia_less_silica_eV": -0.862, "slab_gap_eV": 3.69, "highest_filled_state_shares": {"Si": 0.0, "O": 0.95, "Hf": 0.05, "P": 0.0}, "lowest_empty_state_shares": {"Si": 0.0, "O": 0.5, "Hf": 0.5, "P": 0.0}, "threshold_shift_V": -1.307, "largest_force_left_eV_per_angstrom": 0.108, "dopants": {"P": {"effective_coordination_number": 3.9, "oxygen_bond_angstrom": 1.54, "share_of_its_oxygens_on_Si": 0.06, "share_of_its_oxygens_on_Hf": 0.88}}, "Si_O_Si_bridges": 47, "oxygens_on_one_Si": 2, "O_O_bonds": 0}, "structure_from_the_learned_potentials": {"cell_angstrom": [10.5, 10.5, 29.0], "elements": "Si Si O O Si O Si O Si Si O O O O O O Si O O Si O O Si O O O O O Si O O O O Si O O Si Si O O Si O Si Si O O Si Si O O O O O O Si O O O O O O O Si O O Si O Si Si O O Si O O O O O O Hf O Hf O O O Hf O O O O O O O Hf O O Hf O O O Hf O Hf Hf Hf Hf O Hf O Hf Hf O Hf O O O O O Hf O O Hf Hf O O Hf Hf O O O O O O O O O Hf Hf O O O Hf O Hf Hf P O P O O O O O O P O O O P", "tags": "01010000111000011101111001001111111001100001110001010110001110011110111022211112211121111122122211112122122121122121211221212111121112221121111211111111111111", "positions_angstrom": [[4.026, 0.804, 6.246], [8.12, 3.805, 11.881], [7.85, 9.579, 5.4], [7.654, 6.687, 10.045], [6.425, 9.243, 6.158], [7.815, 1.216, 8.614], [9.622, 6.257, 6.075], [5.628, 2.714, 8.893], [4.764, 7.897, 11.111], [2.772, 2.496, 10.759], [1.327, 5.471, 11.761], [0.784, 2.546, 5.555], [5.471, 4.987, 5.606], [0.204, 5.222, 5.375], [9.85, 6.064, 7.694], [5.307, 7.763, 9.556], [6.943, 2.135, 9.65], [1.748, 9.91, 9.582], [6.724, 6.075, 7.667], [6.312, 6.506, 9.168], [10.402, 4.417, 9.842], [3.656, 3.777, 10.375], [0.472, 4.158, 11.354], [9.876, 7.841, 5.728], [8.093, 5.905, 5.566], [4.563, 9.403, 11.737], [2.8, 4.302, 5.494], [1.184, 4.244, 7.568], [7.461, 6.794, 11.665], [6.386, 1.24, 10.876], [1.653, 6.206, 9.221], [2.244, 1.98, 9.331], [7.484, 2.643, 12.819], [4.715, 4.024, 9.181], [5.573, 5.218, 9.796], [3.598, 0.368, 7.779], [8.024, 10.09, 8.523], [1.858, 6.647, 10.778], [5.938, 7.246, 12.021], [4.524, 2.376, 6.09], [1.084, 0.961, 5.858], [5.212, 10.276, 5.774], [9.383, 9.387, 5.97], [8.633, 9.473, 11.529], [9.693, 3.814, 12.249], [3.621, 1.358, 11.505], [1.238, 4.073, 5.956], [2.177, 0.593, 8.568], [4.113, 4.438, 7.747], [5.563, 1.034, 13.43], [6.049, 7.687, 5.759], [3.354, 7.098, 11.171], [2.629, 0.649, 5.378], [8.045, 9.498, 10.014], [6.816, 1.196, 12.438], [6.734, 9.429, 7.76], [9.28, 9.691, 7.575], [1.032, 0.646, 7.446], [7.81, 3.344, 10.337], [1.449, 2.896, 11.564], [0.838, 7.874, 10.978], [10.432, 10.447, 5.277], [4.257, 4.004, 6.19], [7.853, 10.461, 12.546], [7.638, 5.302, 12.267], [1.056, 9.456, 10.975], [10.126, 10.076, 11.356], [0.467, 5.274, 8.588], [3.535, 10.498, 12.351], [8.516, 7.953, 12.096], [2.07, 9.859, 12.141], [6.55, 6.152, 6.073], [5.487, 9.76, 22.911], [7.953, 8.341, 21.569], [2.937, 9.884, 23.024], [0.63, 0.712, 14.228], [4.43, 9.547, 18.244], [7.575, 8.212, 14.829], [2.8, 2.758, 17.698], [10.46, 9.911, 23.068], [9.789, 1.337, 22.715], [5.43, 4.908, 20.902], [0.088, 8.125, 20.915], [7.546, 5.582, 15.638], [9.556, 4.674, 22.582], [9.6, 6.256, 17.978], [6.694, 8.176, 17.02], [1.391, 6.482, 19.308], [3.353, 3.611, 15.874], [0.168, 4.77, 20.875], [3.048, 6.541, 22.952], [7.977, 4.489, 21.398], [10.38, 2.242, 15.587], [0.552, 3.0, 22.861], [8.422, 6.367, 23.042], [6.708, 9.945, 21.342], [2.987, 1.099, 18.686], [1.251, 9.703, 19.293], [9.464, 0.844, 16.594], [8.634, 7.15, 16.32], [5.516, 1.285, 21.106], [0.161, 8.017, 18.781], [4.192, 8.223, 22.463], [1.882, 2.996, 21.336], [4.813, 2.177, 14.918], [2.704, 8.25, 21.049], [1.593, 9.947, 21.418], [0.774, 2.978, 17.147], [4.244, 1.037, 22.715], [7.951, 0.001, 17.42], [4.605, 3.162, 18.726], [9.614, 8.016, 22.62], [0.362, 6.426, 22.924], [5.363, 8.273, 20.785], [2.782, 4.788, 21.108], [6.987, 1.593, 18.082], [5.769, 1.727, 23.723], [2.549, 9.875, 17.795], [9.149, 8.788, 17.662], [8.639, 2.946, 23.424], [6.918, 6.315, 21.525], [0.556, 4.863, 18.453], [8.027, 0.857, 21.994], [0.276, 1.16, 21.078], [4.311, 4.924, 22.617], [5.687, 4.869, 18.89], [1.58, 5.479, 16.913], [1.835, 3.468, 19.286], [1.524, 8.198, 17.234], [3.468, 3.001, 22.786], [8.76, 3.434, 15.761], [6.942, 6.52, 19.472], [4.531, 1.457, 16.727], [5.54, 6.753, 22.899], [2.722, 1.132, 21.194], [1.675, 6.451, 21.354], [5.219, 1.114, 18.707], [6.762, 9.897, 19.272], [6.0, 4.28, 23.403], [1.245, 3.48, 14.476], [1.586, 6.949, 15.583], [2.034, 0.489, 16.156], [5.635, 7.98, 18.788], [6.829, 2.794, 22.484], [2.645, 4.07, 14.523], [6.71, 10.318, 15.846], [1.841, 10.431, 14.699], [3.646, 3.36, 13.586], [2.633, 5.594, 14.402], [6.292, 3.407, 15.398], [7.168, 4.224, 17.624], [3.218, 0.411, 13.992], [4.965, 8.572, 15.126], [6.352, 8.815, 15.546], [1.825, 8.921, 14.696], [10.213, 6.951, 15.212], [4.618, 6.346, 18.255], [7.441, 4.135, 16.119]]}, "structure_after_r2SCAN": {"cell_angstrom": [10.5, 10.5, 29.0], "elements": "Si Si O O Si O Si O Si Si O O O O O O Si O O Si O O Si O O O O O Si O O O O Si O O Si Si O O Si O Si Si O O Si Si O O O O O O Si O O O O O O O Si O O Si O Si Si O O Si O O O O O O Hf O Hf O O O Hf O O O O O O O Hf O O Hf O O O Hf O Hf Hf Hf Hf O Hf O Hf Hf O Hf O O O O O Hf O O Hf Hf O O Hf Hf O O O O O O O O O Hf Hf O O O Hf O Hf Hf P O P O O O O O O P O O O P", "tags": "01010000111000011101111001001111111001100001110001010110001110011110111022211112211121111122122211112122122121122121211221212111121112221121111211111111111111", "positions_angstrom": [[4.026, 0.804, 6.246], [8.134, 3.789, 11.882], [7.85, 9.579, 5.4], [7.679, 6.657, 10.038], [6.425, 9.243, 6.158], [7.815, 1.216, 8.614], [9.622, 6.257, 6.075], [5.628, 2.714, 8.893], [4.792, 7.871, 11.106], [2.798, 2.469, 10.785], [1.336, 5.464, 11.757], [0.784, 2.546, 5.555], [5.471, 4.987, 5.606], [0.204, 5.222, 5.375], [9.85, 6.064, 7.694], [5.339, 7.763, 9.553], [6.939, 2.128, 9.653], [1.798, 9.896, 9.585], [6.724, 6.075, 7.667], [6.328, 6.496, 9.171], [10.418, 4.403, 9.84], [3.681, 3.75, 10.392], [0.489, 4.144, 11.352], [9.876, 7.841, 5.728], [8.093, 5.905, 5.566], [4.574, 9.37, 11.728], [2.8, 4.302, 5.494], [1.184, 4.244, 7.568], [7.499, 6.78, 11.658], [6.396, 1.22, 10.879], [1.656, 6.203, 9.216], [2.254, 1.964, 9.357], [7.485, 2.629, 12.812], [4.717, 4.022, 9.183], [5.57, 5.22, 9.796], [3.598, 0.368, 7.779], [8.024, 10.09, 8.523], [1.88, 6.632, 10.773], [5.977, 7.234, 12.008], [4.524, 2.376, 6.09], [1.084, 0.961, 5.858], [5.212, 10.276, 5.774], [9.383, 9.387, 5.97], [8.676, 9.46, 11.505], [9.71, 3.782, 12.238], [3.629, 1.328, 11.554], [1.238, 4.073, 5.956], [2.177, 0.593, 8.568], [4.113, 4.438, 7.747], [5.656, 0.91, 13.46], [6.049, 7.687, 5.759], [3.385, 7.065, 11.153], [2.629, 0.649, 5.378], [8.055, 9.484, 10.006], [6.859, 1.166, 12.432], [6.734, 9.429, 7.76], [9.28, 9.691, 7.575], [1.032, 0.646, 7.446], [7.81, 3.334, 10.338], [1.48, 2.894, 11.585], [0.873, 7.865, 10.984], [10.432, 10.447, 5.277], [4.257, 4.004, 6.19], [7.933, 10.464, 12.529], [7.674, 5.292, 12.266], [1.092, 9.444, 10.971], [10.159, 10.076, 11.307], [0.467, 5.274, 8.588], [3.554, 10.448, 12.37], [8.557, 7.943, 12.079], [2.078, 9.833, 12.167], [6.55, 6.152, 6.073], [5.623, 9.442, 23.033], [8.088, 8.023, 21.691], [3.073, 9.566, 23.146], [0.738, 0.447, 14.367], [4.56, 9.246, 18.384], [7.793, 8.008, 14.953], [2.958, 2.483, 17.824], [10.596, 9.594, 23.19], [9.924, 1.02, 22.837], [5.57, 4.595, 21.017], [0.221, 7.814, 21.033], [7.728, 5.314, 15.731], [9.691, 4.357, 22.704], [9.747, 5.967, 18.08], [6.824, 7.88, 17.11], [1.532, 6.179, 19.425], [3.472, 3.335, 15.978], [0.304, 4.469, 20.999], [3.184, 6.224, 23.074], [8.113, 4.171, 21.52], [10.521, 1.985, 15.711], [0.688, 2.682, 22.983], [8.557, 6.049, 23.164], [6.844, 9.628, 21.464], [3.134, 0.818, 18.797], [1.415, 9.394, 19.42], [9.676, 0.602, 16.807], [8.798, 6.892, 16.438], [5.652, 0.967, 21.228], [0.326, 7.715, 18.903], [4.328, 7.906, 22.585], [2.017, 2.678, 21.458], [4.929, 1.943, 15.025], [2.84, 7.933, 21.171], [1.729, 9.629, 21.54], [0.931, 2.731, 17.244], [4.379, 0.72, 22.837], [8.147, -0.248, 17.593], [4.753, 2.875, 18.862], [9.75, 7.698, 22.742], [0.497, 6.109, 23.046], [5.499, 7.965, 20.901], [2.918, 4.471, 21.23], [7.149, 1.317, 18.268], [5.905, 1.41, 23.845], [2.693, 9.605, 17.912], [9.303, 8.499, 17.795], [8.775, 2.629, 23.546], [7.054, 5.998, 21.647], [0.703, 4.575, 18.555], [8.163, 0.539, 22.116], [0.4, 0.85, 21.194], [4.447, 4.607, 22.739], [5.832, 4.585, 19.007], [1.726, 5.222, 17.02], [1.966, 3.165, 19.404], [1.686, 7.924, 17.344], [3.604, 2.684, 22.908], [8.873, 3.126, 15.854], [7.091, 6.212, 19.588], [4.696, 1.209, 16.844], [5.676, 6.436, 23.021], [2.858, 0.815, 21.316], [1.811, 6.133, 21.476], [5.366, 0.824, 18.83], [6.922, 9.58, 19.392], [6.136, 3.962, 23.525], [1.373, 3.227, 14.581], [1.737, 6.688, 15.698], [2.214, 0.24, 16.257], [5.803, 7.694, 18.899], [6.965, 2.476, 22.606], [2.772, 3.818, 14.627], [6.919, 10.084, 16.014], [1.981, 10.195, 14.802], [3.776, 3.134, 13.683], [2.771, 5.34, 14.506], [6.419, 3.171, 15.457], [7.274, 3.94, 17.695], [3.314, 0.235, 14.048], [5.184, 8.405, 15.172], [6.556, 8.592, 15.657], [2.001, 8.688, 14.777], [10.373, 6.694, 15.328], [4.776, 6.057, 18.369], [7.573, 3.87, 16.194]]}, "run_times": ["melt and quench of 2 cells with the learned potential PET-MAD, 64 runs (158 atoms): 2,179 to 6,415 s each on 4 vCPUs (AMD EPYC, Intel Xeon).", "r²SCAN relaxation, 128 runs (158 atoms): 103 to 735 s each on 16 vCPUs (AMD EPYC, Intel Xeon).", "HSE06 single point, 4 runs (158 atoms): 361 to 470 s each on 16 vCPUs (AMD EPYC)."]}